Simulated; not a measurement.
{"formula": "La3Ni2Al3", "space_group": "Cmcm", "property": "relaxed structure and formation energy", "method": {"name": "r²SCAN", "program": "dft", "known_error": "On alloys and other crystals with few anions or none in our tests, it missed measured formation enthalpies by 0.05 eV per atom and volumes by 1.5% on average. Its competing phases and elements may have used any of our builds. Put on one zero, their energies agreed within 0.13 meV per atom in nine of ten, but about one magnetic run in fifty ended in another state."}, "notes": ["A learned potential took the relaxation's first steps, and DFT finished it. No distortion of lower symmetry was looked for, except any that an order of spins or orbitals brings, so the crystal may be unstable against one.", "The hull is built from a list of measured and predicted phases of these elements, in the same method. Most of those were relaxed by a learned potential and then loosely by DFT, which in a few left the potential's cell as it was.", "In our tests the cohesive energies of 22 transition metals missed by 0.4 eV per atom on average, and a compound carries its elements' errors in proportion.", "The states at the Fermi level are averaged over about 0.1 eV.", "A label such as La1 counts that element's sites, in the structure's order.", "The formation energy is relative to double hcp La, ferromagnetic fcc Ni and fcc Al.", "Our list of phases has no other structure of this formula, so none was compared."], "structure": {"cell": {"a": 4.235, "b": 11.049, "c": 15.468}, "sites": [["La", "4c", 0, 0.1585, 0.25], ["La", "8f", 0, 0.4525, 0.1056], ["Ni", "8f", 0, 0.2671, 0.6132], ["Al", "4c", 0, 0.8602, 0.25], ["Al", "8f", 0, 0.1812, 0.0331]], "relaxed_in": "r²SCAN", "before_relaxation": {"source": "a calculated one from the Alexandria database", "space_group": "Cmcm", "cell": {"a": 4.249, "b": 10.997, "c": 15.518}, "sites": [["La", "4c", 0, 0.1568, 0.25], ["La", "8f", 0, 0.4517, 0.1063], ["Ni", "8f", 0, 0.2686, 0.6129], ["Al", "4c", 0, 0.8602, 0.25], ["Al", "8f", 0, 0.1774, 0.0334]]}}, "values": {"formation_energy_eV_per_atom": -0.443, "energy_above_hull_meV_per_atom": 72, "cohesive_energy_eV_per_atom": 4.43, "band_gap_eV": 0.0, "states_at_fermi_level_per_eV_per_atom": 0.84, "unenhanced_sommerfeld_coefficient_mJ_per_K2_per_mol_of_atoms": 1.98, "density_g_per_cm3": 5.64, "volume_Å3_per_atom": 22.62, "magnetic_order": "none", "dimensions_of_bonding": 3, "is_polar": false, "nearest_neighbours_Å": {"Ni–Al": 2.45, "La–Al": 3.07, "La–Ni": 3.1}, "neighbours": {"La1": "5 Al (2 at 3.07, 1 at 3.30 and 2 at 3.36 Å), 4 Ni at 3.10 Å and 6 La (4 at 3.83 and 2 at 3.94 Å)", "La2": "3 Ni (1 at 3.10 and 2 at 3.22 Å), 7 Al at 3.20 to 3.48 Å and 4 La (1 at 3.43, 2 at 3.83 and 1 at 3.94 Å)", "Ni": "4 Al (1 at 2.45, 2 at 2.52 and 1 at 2.54 Å) and 5 La (3 at 3.10 and 2 at 3.22 Å)", "Al1": "2 Ni at 2.54 Å (113° apart) and 7 La (2 at 3.07, 4 at 3.24 and 1 at 3.30 Å)", "Al2": "3 Ni (1 at 2.45 and 2 at 2.52 Å), 2 Al at 2.80 Å and 6 La (1 at 3.20, 3 at 3.36 and 2 at 3.48 Å)"}, "lowest_mixture_of_other_formulas": [{"formula": "LaNiAl", "space_group": "C2/m", "share_of_atoms": 0.75, "formation_energy_eV_per_atom": -0.532, "structure_is_from": "OQMD"}, {"formula": "LaAl", "space_group": "Cmcm", "share_of_atoms": 0.25, "formation_energy_eV_per_atom": -0.466, "structure_is_from": "the Materials Project"}], "energy_above_that_mixture_meV_per_atom": 72}, "notes_on_the_results": {"notes": ["No lower state came from starting with parallel or opposed spins."]}, "run_times": {"relaxation_and_ground_state": ["The learned potential PET-OMat, first guess at the structure, which DFT may not use (16 atoms): 9 s on 4 vCPUs (AMD EPYC).", "r²SCAN single point, 2 runs (16 atoms): 22 s (120 k-points, light settings) and 31 s (24 k-points, spin-polarised) on 4 vCPUs (AMD EPYC).", "r²SCAN single point, 10 runs: from 9 s (16 atoms, 180 k-points, light settings) to 64 s (32 atoms, 90 k-points, spin-polarised, light settings) on 16 vCPUs (AMD EPYC), summing to 4.2 min.", "r²SCAN relaxation (16 atoms, 120 k-points, 8 steps): 27 s on 16 vCPUs (AMD EPYC).", "r²SCAN single point with band energies (16 atoms, 180 k-points, bands at 130 k-points): 19 s on 16 vCPUs (AMD EPYC).", "Together these used 84 vCPU-minutes."]}}